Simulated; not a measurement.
{"material": "Fd-3m LiGa(110) on C2 Ni₅Ge₃(100)", "family": "joints between two conductors", "design": {"substrate": "Ni5Ge3", "film": "LiGa", "fit": 1}, "method": "One abrupt interface between two stoichiometric slabs in vacuum, at 0 K, with the film strained to the substrate. Indices are on the axes of each space group's standard setting. Each crystal was relaxed beforehand in r²SCAN+rVV10 in VASP. The learned potential PET-MAD ranked its faces and endings, and with D3 chose the arrangement, and but for magnetic metals and some other magnets set the film's thinning and inner displacements and each slab's far face, which DFT holds as they are. r²SCAN+rVV10 in our DFT code (PAW, 480 eV, dipole correction) relaxed up to 6 Å on each side of the interface, and the same atoms of each slab alone, for up to three pairs of endings. The values are those of the pair with the highest work of separation less the cost of its two cuts, which is the potential's less what the bare slabs gain in DFT.", "check_against_measurements": {"summary": "The works were compared with published values for 30 pairs. The 6 pairs of solid elements, whose values rest on estimated surface energies, were 0.27 J/m² off (root mean square), but the 24 of a metal on a carbide, nitride or boride, mostly measured as liquid drops and then raised by 28% (the median by which the solid metals' calculated surface energies exceed their liquids' measured surface tensions), were 1.3 J/m² too high on average, and their differences hardly beat predicting none (1.15 against 1.26 J/m²). The work functions of 41 faces, nearly all of elements, were 0.31 eV off, and 0.11 eV too low on average. Works between other compounds, and the distance, are unchecked. About a fifth of the library was added after this comparison: most of its magnets, ordered alloys and semimetals, every crystal of over 24 atoms, and those with Pr, Nd or a noble gas.", "properties": {"work of separation": {"bar": "missed, with an error in a change of 1.18 J/m², against a bar of 0.45 and 1.44 for predicting no change", "least_change_taken_as_resolved": "1.45 J/m²"}, "contact potential": {"bar": "missed, with an error in a change of 0.41 eV, against a bar of 0.30 and 0.82 for predicting no change", "least_change_taken_as_resolved": "0.45 eV"}}}, "warnings": ["Nothing tests how far the two crystals would react in time, or whether this interface could be grown. Other faces, endings or oxygen contents can give very different values."], "caution": "Some of these results are doubtful; see the notes after them.", "substrate": {"formula": "Ni5Ge3", "space_group": "C2", "lattice_lengths_A": [10.693, 6.659, 6.286], "face": "(100)", "cells_in_the_ending": 1, "outer_planes_before_relaxing": "Ni₂, Ni₂Ge₂ at 0.8 Å, Ni₂ at 1.6 Å, Ni₂Ge₂ at 2.4 Å", "on_the_relaxed_bare_face": "each element's outermost atom lies at a depth of 0.0 Å for Ni and 0.3 Å for Ge", "bare_work_function_eV": 4.83}, "film": {"formula": "LiGa", "space_group": "Fd-3m", "lattice_lengths_A": [6.139, 6.139, 6.139], "face": "(110)", "cells_in_the_ending": 1, "outer_planes_before_relaxing": "Li₂Ga₂, Li₂Ga₂ at 2.2 Å", "on_the_relaxed_bare_face": "each element's outermost atom lies at a depth of 0.0 Å for Li and 0.4 Å for Ga", "note": "The lattice lengths are the unstrained crystal's, and the bare levels the strained film's.", "bare_work_function_eV": 4.0}, "fit": "3 cells of LiGa(110) on 2 of Ni₅Ge₃(100), with [001] along [001], in 83.7 Å² and 168 atoms; the film is strained by +2.4% and +2.3% in the plane and −0.5% along its normal", "values": {"work_of_separation_J_per_m2": 2.47, "shortest_distance_across_A": 2.29, "contact_potential_eV": -0.83}, "standard_errors": {}, "definitions": {"work_of_separation_J_per_m2": "The energy to part the interface into two relaxed slabs, with the film still strained.", "shortest_distance_across_A": "The shortest distance between an atom of the substrate and one of the film.", "contact_potential_eV": "The film's work function less the substrate's, on the bare faces that join."}, "search": ["the learned potential PET-MAD, with D3's dispersion, relaxed 30 placings of 3 pairs of endings, and has a work of separation of 2.63 J/m² for this one", "Ni₅Ge₃ ends, before relaxing and in one cell of its face, in Ni₂, Ni₂Ge₂ at 0.8 Å, Ni₂ at 1.6 Å, Ni₂Ge₂ at 2.4 Å", "LiGa ends, before relaxing and in one cell of its face, in Li₂Ga₂, Li₂Ga₂ at 2.2 Å"], "other_endings": ["in the same DFT with Ni₅Ge₃ ending in Ge, Ni₂ at 0.7 Å, Ni₂Ge₂ at 1.5 Å, Ni₂ at 2.3 Å (the cut goes through a plane of Ge₂, and leaves it partly filled, with Ge), which ranks 0.35 J/m² behind: contact potential −0.86 eV and work of separation 2.06 J/m², with a bare work function of 4.86 eV for Ni₅Ge₃ and Ga–Ni nearest across (its joined cell's furthest atom, of Li, moved 1.79 Å; less sure, for a rearranged joined cell)", "in the same DFT with Ni₅Ge₃ ending in Ge₂, Ni₂ at 0.7 Å, Ni₂Ge₂ at 1.5 Å, Ni₂ at 2.3 Å, which ranks 0.60 J/m² behind: contact potential −0.91 eV and work of separation 1.85 J/m², with a bare work function of 4.91 eV for Ni₅Ge₃ and Ga–Ge nearest across (its joined cell's furthest atom, of Li, moved 1.65 Å; less sure, for a rearranged joined cell)"], "bonding": "shortest distance across 2.29 Å (Ga–Ni, the film's atom first); contacts within 1.17 times their covalent radii and 0.7 Å of both atoms' shortest: Ga–Ni 17.9 per nm² at 2.29–2.73 Å, Li–Ni 17.9 per nm² at 2.35–2.89 Å, Li–Ge 6.0 per nm² at 2.48–2.77 Å, Ga–Ge 2.4 per nm² at 2.59–2.70 Å", "structure": {"cell_A": [[6.286, 0.0, 0.0], [0.0, 13.317, 0.0], [0.0, 0.0, 40.32]], "symbols": "Ge Ge Ni Ni Ge Ge Ni Ni Ni Ni Ni Ni Ge Ge Ni Ni Ge Ge Ni Ni Ge Ge Ni Ni Ni Ni Ni Ni Ge Ge Ni Ni Ge Ge Ni Ni Ge Ge Ni Ni Ni Ni Ni Ni Ge Ge Ni Ni Ge Ge Ni Ni Ge Ge Ni Ni Ni Ni Ni Ni Ge Ge Ni Ni Ge Ge Ni Ni Ge Ge Ni Ni Ni Ni Ni Ni Ge Ge Ni Ni Ge Ge Ni Ni Ge Ge Ni Ni Ni Ni Ni Ni Ge Ge Ni Ni Li Li Ga Ga Li Li Ga Ga Li Li Ga Ga Li Li Ga Ga Li Li Ga Ga Li Li Ga Ga Li Li Ga Ga Li Li Ga Ga Li Li Ga Ga Li Li Ga Ga Li Li Ga Ga Li Li Ga Ga Li Li Ga Ga Li Li Ga Ga Li Li Ga Ga Li Li Ga Ga Li Li Ga Ga Li Li Ga Ga", "substrate_atoms": 96, "positions_from_the_learned_potential_A": [[4.28, 2.2, 7.42], [1.15, 0.96, 7.42], [2.17, 3.14, 8.02], [5.32, 6.69, 8.01], [3.4, 5.17, 8.36], [0.26, 4.66, 8.38], [3.06, 0.77, 8.8], [6.2, 2.39, 8.79], [3.98, 3.11, 9.73], [0.83, 6.72, 9.73], [5.05, 5.37, 10.18], [1.95, 4.48, 10.18], [4.99, 1.08, 10.39], [1.84, 2.1, 10.39], [6.04, 3.2, 11.15], [2.88, 6.66, 11.17], [0.79, 5.6, 11.86], [3.93, 4.22, 11.86], [4.98, 6.64, 12.5], [1.83, 3.22, 12.51], [6.02, 2.03, 13.2], [2.88, 1.15, 13.23], [5.9, 4.35, 13.41], [2.79, 5.49, 13.41], [0.6, 6.58, 14.11], [3.72, 3.25, 14.14], [1.53, 2.16, 14.83], [4.71, 1.02, 14.83], [1.45, 4.47, 15.06], [4.6, 5.37, 15.01], [2.55, 6.48, 15.71], [5.65, 3.41, 15.73], [3.52, 2.36, 16.36], [0.44, 0.73, 16.38], [1.42, 3.32, 17.18], [4.62, 6.26, 17.15], [2.53, 5.34, 17.94], [5.65, 4.38, 18.12], [2.41, 1.02, 17.89], [5.48, 2.05, 17.72], [3.38, 3.15, 18.68], [0.34, 6.53, 18.59], [4.04, 5.08, 19.98], [1.29, 4.41, 19.66], [4.35, 0.94, 19.44], [1.33, 2.04, 19.71], [5.45, 2.95, 20.01], [2.27, 6.87, 20.18], [4.28, 8.86, 7.42], [1.15, 7.62, 7.42], [2.17, 9.8, 8.02], [5.32, 0.03, 8.01], [3.4, 11.82, 8.36], [0.26, 11.31, 8.38], [3.06, 7.43, 8.8], [6.2, 9.05, 8.79], [3.98, 9.77, 9.73], [0.83, 0.06, 9.73], [5.05, 12.03, 10.18], [1.95, 11.14, 10.18], [4.99, 7.74, 10.39], [1.84, 8.76, 10.39], [6.04, 9.86, 11.15], [2.88, 0.0, 11.17], [0.79, 12.26, 11.86], [3.93, 10.88, 11.86], [4.98, 13.3, 12.5], [1.83, 9.88, 12.51], [6.02, 8.69, 13.2], [2.88, 7.81, 13.23], [5.9, 11.01, 13.41], [2.79, 12.15, 13.41], [0.6, 13.24, 14.11], [3.72, 9.91, 14.14], [1.53, 8.82, 14.83], [4.71, 7.68, 14.83], [1.45, 11.13, 15.05], [4.6, 12.03, 15.04], [2.54, 13.17, 15.71], [5.65, 10.02, 15.69], [3.49, 9.07, 16.3], [0.45, 7.4, 16.36], [1.34, 9.93, 17.14], [4.56, 13.02, 17.2], [2.36, 12.03, 17.9], [5.58, 11.02, 17.93], [2.55, 7.69, 17.85], [5.39, 8.65, 17.71], [3.4, 10.06, 18.49], [0.29, 13.27, 18.7], [4.82, 12.02, 19.96], [1.0, 11.01, 19.63], [4.43, 7.37, 19.39], [1.12, 8.72, 19.36], [5.24, 9.49, 20.03], [2.36, 13.16, 20.16], [3.96, 5.74, 32.9], [2.07, 7.96, 32.9], [5.47, 7.96, 32.66], [0.56, 5.74, 32.67], [0.69, 7.96, 30.48], [5.34, 5.74, 30.48], [2.25, 5.74, 30.58], [3.78, 7.96, 30.58], [3.79, 5.74, 28.36], [2.24, 7.96, 28.36], [5.36, 7.96, 28.36], [0.67, 5.74, 28.36], [0.65, 7.99, 26.13], [5.29, 5.74, 26.05], [2.27, 5.75, 26.12], [3.81, 7.95, 26.17], [4.37, 5.71, 23.18], [2.36, 7.6, 23.93], [5.41, 8.02, 23.93], [0.67, 5.61, 23.96], [1.08, 8.82, 21.83], [6.16, 6.17, 21.1], [2.23, 5.25, 21.79], [3.85, 8.21, 21.75], [3.96, 10.18, 32.9], [2.07, 12.4, 32.9], [5.47, 12.4, 32.66], [0.56, 10.18, 32.67], [0.69, 12.4, 30.48], [5.34, 10.18, 30.48], [2.25, 10.18, 30.58], [3.78, 12.4, 30.58], [3.79, 10.18, 28.36], [2.24, 12.4, 28.36], [5.36, 12.4, 28.36], [0.67, 10.18, 28.36], [0.62, 12.36, 26.27], [5.2, 10.17, 26.07], [2.25, 10.19, 26.2], [3.83, 12.43, 26.25], [3.33, 10.17, 23.68], [2.22, 12.58, 24.23], [5.42, 12.37, 24.11], [0.7, 10.18, 24.13], [1.12, 11.9, 21.97], [5.36, 10.53, 22.13], [3.07, 10.58, 20.82], [3.84, 12.63, 22.1], [3.96, 1.3, 32.9], [2.07, 3.52, 32.9], [5.47, 3.52, 32.66], [0.56, 1.3, 32.67], [0.69, 3.52, 30.48], [5.34, 1.3, 30.48], [2.25, 1.3, 30.58], [3.78, 3.52, 30.58], [3.79, 1.3, 28.36], [2.24, 3.52, 28.36], [5.36, 3.52, 28.36], [0.67, 1.3, 28.36], [0.76, 3.55, 26.19], [5.4, 1.34, 26.23], [2.24, 1.3, 26.19], [3.8, 3.51, 26.24], [4.09, 1.32, 23.96], [2.46, 3.55, 23.97], [5.38, 3.52, 24.19], [0.62, 1.36, 24.07], [0.49, 3.35, 22.02], [6.07, 0.68, 21.36], [2.3, 1.32, 22.14], [4.02, 3.31, 21.84]], "relaxed_positions_A": [[4.28, 2.2, 7.42], [1.15, 0.96, 7.42], [2.17, 3.14, 8.02], [5.32, 6.69, 8.01], [3.4, 5.17, 8.36], [0.26, 4.66, 8.38], [3.06, 0.77, 8.8], [6.2, 2.39, 8.79], [3.98, 3.11, 9.73], [0.83, 6.72, 9.73], [5.05, 5.37, 10.18], [1.95, 4.48, 10.18], [4.99, 1.08, 10.39], [1.84, 2.1, 10.39], [6.04, 3.2, 11.15], [2.88, 6.66, 11.17], [0.79, 5.6, 11.86], [3.93, 4.22, 11.86], [4.98, 6.64, 12.5], [1.83, 3.22, 12.51], [6.02, 2.03, 13.2], [2.88, 1.15, 13.23], [5.9, 4.35, 13.41], [2.79, 5.49, 13.41], [0.6, 6.58, 14.11], [3.72, 3.25, 14.14], [1.53, 2.16, 14.83], [4.71, 1.02, 14.83], [1.43, 4.47, 15.06], [4.58, 5.37, 15.0], [2.54, 6.48, 15.71], [5.64, 3.41, 15.72], [3.5, 2.36, 16.36], [0.45, 0.77, 16.4], [1.39, 3.3, 17.16], [4.61, 6.31, 17.12], [2.55, 5.32, 17.95], [5.62, 4.4, 18.11], [2.43, 1.0, 17.91], [5.42, 2.07, 17.71], [3.34, 3.11, 18.72], [0.3, 6.55, 18.62], [4.04, 5.08, 19.97], [1.26, 4.4, 19.62], [4.37, 0.92, 19.46], [1.32, 2.03, 19.74], [5.44, 2.94, 20.0], [2.26, 6.89, 20.21], [4.28, 8.86, 7.42], [1.15, 7.62, 7.42], [2.17, 9.8, 8.02], [5.32, 0.03, 8.01], [3.4, 11.82, 8.36], [0.26, 11.31, 8.38], [3.06, 7.43, 8.8], [6.2, 9.05, 8.79], [3.98, 9.77, 9.73], [0.83, 0.06, 9.73], [5.05, 12.03, 10.18], [1.95, 11.14, 10.18], [4.99, 7.74, 10.39], [1.84, 8.76, 10.39], [6.04, 9.86, 11.15], [2.88, 0.0, 11.17], [0.79, 12.26, 11.86], [3.93, 10.88, 11.86], [4.98, 13.3, 12.5], [1.83, 9.88, 12.51], [6.02, 8.69, 13.2], [2.88, 7.81, 13.23], [5.9, 11.01, 13.41], [2.79, 12.15, 13.41], [0.6, 13.24, 14.11], [3.72, 9.91, 14.14], [1.53, 8.82, 14.83], [4.71, 7.68, 14.83], [1.44, 11.14, 15.04], [4.59, 12.03, 15.03], [2.53, 13.16, 15.72], [5.64, 10.02, 15.68], [3.49, 9.04, 16.31], [0.44, 7.41, 16.37], [1.33, 9.94, 17.13], [4.57, 13.03, 17.17], [2.4, 12.01, 17.89], [5.55, 11.03, 17.96], [2.5, 7.67, 17.85], [5.39, 8.68, 17.71], [3.36, 9.99, 18.52], [0.29, 13.3, 18.72], [4.9, 12.03, 20.05], [1.05, 11.02, 19.58], [4.41, 7.39, 19.39], [1.09, 8.72, 19.37], [5.25, 9.48, 20.06], [2.38, 13.14, 20.16], [3.92, 5.72, 32.98], [2.04, 7.95, 32.98], [5.44, 7.94, 32.74], [0.53, 5.73, 32.75], [0.66, 7.94, 30.56], [5.31, 5.72, 30.56], [2.22, 5.72, 30.66], [3.74, 7.94, 30.66], [3.75, 5.72, 28.44], [2.21, 7.94, 28.44], [5.33, 7.94, 28.44], [0.64, 5.72, 28.44], [0.62, 7.96, 26.18], [5.27, 5.71, 26.1], [2.25, 5.74, 26.17], [3.79, 7.93, 26.24], [4.31, 5.68, 23.26], [2.3, 7.63, 23.94], [5.39, 8.01, 23.95], [0.67, 5.59, 24.0], [1.11, 8.88, 21.84], [6.15, 6.24, 21.16], [2.22, 5.21, 21.76], [3.83, 8.2, 21.77], [3.92, 10.16, 32.98], [2.04, 12.38, 32.98], [5.44, 12.38, 32.74], [0.53, 10.17, 32.75], [0.66, 12.38, 30.56], [5.31, 10.16, 30.56], [2.22, 10.16, 30.66], [3.74, 12.38, 30.66], [3.75, 10.16, 28.44], [2.21, 12.38, 28.44], [5.33, 12.38, 28.44], [0.64, 10.16, 28.44], [0.6, 12.34, 26.33], [5.22, 10.14, 26.13], [2.23, 10.17, 26.26], [3.81, 12.41, 26.32], [3.36, 10.18, 23.75], [2.18, 12.56, 24.25], [5.42, 12.35, 24.16], [0.71, 10.17, 24.16], [1.07, 11.89, 21.92], [5.34, 10.48, 22.19], [3.11, 10.6, 20.82], [3.83, 12.63, 22.14], [3.92, 1.28, 32.98], [2.04, 3.51, 32.98], [5.44, 3.5, 32.74], [0.53, 1.29, 32.75], [0.66, 3.51, 30.56], [5.31, 1.29, 30.56], [2.22, 1.28, 30.66], [3.74, 3.5, 30.66], [3.75, 1.28, 28.44], [2.21, 3.5, 28.44], [5.33, 3.5, 28.44], [0.64, 1.28, 28.44], [0.74, 3.54, 26.26], [5.39, 1.32, 26.28], [2.23, 1.28, 26.25], [3.77, 3.5, 26.31], [4.06, 1.31, 24.02], [2.44, 3.54, 23.98], [5.37, 3.51, 24.24], [0.61, 1.36, 24.13], [0.45, 3.36, 22.01], [6.02, 0.75, 21.45], [2.28, 1.32, 22.16], [4.03, 3.28, 21.84]], "largest_force_eV_per_A": 0.038}, "notes_on_the_results": {"warnings": ["The joined cell has rearranged, moving an atom of Ga in LiGa by 1.5 Å, and another search could end elsewhere."]}, "run_times": ["structure search with the learned potential PET-MAD and D3 (168 atoms): 373 s on 16 vCPUs (AMD EPYC).", "r²SCAN+rVV10 relaxation of a slab in our DFT code, 7 runs (72 to 168 atoms): 67 to 930 s each on 16 vCPUs (AMD EPYC).", "r²SCAN+rVV10 single point of a slab in our DFT code, 3 runs (168 atoms): 306 to 489 s each on 60 vCPUs (AMD EPYC, Intel Xeon).", "r²SCAN+rVV10 single point of a slab in our DFT code, 4 runs (72 to 96 atoms): 55 to 239 s each on 16 vCPUs (AMD EPYC, Intel Xeon)."]}